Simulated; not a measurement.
{"formula": "Y3Ir2Ge3", "space_group": "Cmcm", "property": "Mössbauer parameters", "of": {"nucleus": "193Ir"}, "method": {"name": "r²SCAN", "program": "dft", "known_error": "These runs use's own PAW data, which differ from the ground state's."}, "notes": ["Spin–orbit coupling is left out, which can move the gradients at and beside Ir. In our tests it moved some heavy elements' by next to nothing, and Bi's in Bi₂Se₃ by over half."], "values": {"sites": {"Ir": {"isomer_shift_mm_per_s": 0.49, "quadrupole_splitting_mm_per_s": 4.0, "Vzz_1e21_V_per_m2": 25.9, "asymmetry": 0.09, "Vzz_axis": "towards a neighbouring Ge"}}}, "structure": {"cell": {"a": 4.296, "b": 10.48, "c": 14.302}, "sites": [["Y", "4c", 0, 0.1409, 0.25], ["Y", "8f", 0, 0.415, 0.1099], ["Ir", "8f", 0, 0.2998, 0.6019], ["Ge", "4c", 0, 0.8411, 0.25], ["Ge", "8f", 0, 0.1254, 0.0355]], "relaxed_in": "r²SCAN", "starting_structure": "a calculated one from the Materials Cloud three-dimensional crystals database, as copied in the data set Massive Atomic Diversity"}, "ground_state": {"method": "r²SCAN", "program": "dft", "energy_above_hull_meV_per_atom": 0, "magnetic_order": "none"}, "notes_on_the_results": {"notes": ["The parameters are for atoms at rest. Velocities are for the γ ray of 73 keV. The splitting has the sign of eQVzz, for the ground level's tabulated quadrupole moment Q of +751 mb (Stone, IAEA, INDC(NDS)-0833, 2021).", "By Löwdin's projections in the DFT code, Ir's d orbitals hold 8.10 electrons, and dxy + dx²−y² − (dxz + dyz)/2 − dz² is −0.03, with z along the axis of Vzz. These counts move charge from anions to cations, so they compare only between sites with like neighbours, and to about 0.03 electron. A positive imbalance makes Vzz more positive, but uneven p orbitals, which aren't counted, often outweigh it.", "The isomer shift is against Ir metal, from the density at the nucleus by a straight line that is fitted to the measured shifts of 7 sites. So few sites make the known error itself unsure, and five of them are complex ions, which we calculated in salts of our own choice."]}, "run_times": {"this_property": ["r²SCAN single point with electric field gradients (16 atoms, 648 k-points): 1.7 min on 4 vCPUs (Intel Xeon).", "r²SCAN single point with electric field gradients on a coarser k-mesh as a check (16 atoms, 288 k-points): 86 s on 4 vCPUs (Intel Xeon).", "r²SCAN single point (16 atoms, 288 k-points): 18 s on 16 vCPUs (AMD EPYC).", "Together these used 17 vCPU-minutes."]}}